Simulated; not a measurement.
{"formula": "Ti3V2Sb(PO4)6", "space_group": "R3", "property": "Bader charges", "method": {"name": "r²SCAN+U (U = 1.4 eV on Ti and 1 eV on V), with Bader's analysis of the density", "program": "our DFT code", "known_error": "In our tests on over 100 crystals, our DFT code's and VASP's mean charges of an element differed by 0.01 e in the median, and by about 0.3 e at most, in perchlorates, where our DFT code's match a calculation with all the electrons."}, "notes": ["Sites are numbered by element in the order of the structure's list, and are given only where an element's atoms differ by 0.05 e or more.", "A Bader charge is not an oxidation state: in a salt it's usually smaller, and in an alloy it also counts how the atoms share the space.", "Our own script averages the atoms' charges, and gives any maximum of the density on a bond between two like atoms of a non-metal or metalloid to those atoms.", "The values leave out spin–orbit coupling.", "The remaining notes are on the crystal's structure and ground state.", "In our tests on oxides, the gap in r²SCAN with a U missed measured ones by 0.5 eV on average, and was about as often too wide as too narrow.", "r²SCAN+U can choose the wrong magnetic order, or give one to a crystal that really has none."], "caution": "The crystal's structure or ground state is in some doubt; see the notes after the results.", "values": {"mean_charges_e": {"Ti": 2.38, "V": 1.63, "Sb": 2.14, "P": 3.9, "O": -1.5}, "charges_of_unlike_sites_e": {"Ti1": 2.17, "Ti2": 2.48, "Ti3": 2.48, "O1": -1.5, "O2": -1.51, "O3": -1.45, "O4": -1.52, "O5": -1.44, "O6": -1.52, "O7": -1.53, "O8": -1.5}, "mean_basin_volumes_Å3": {"Ti": 7.4, "V": 11.7, "Sb": 16.0, "P": 2.8, "O": 15.1}}, "structure": {"cell": {"a": 8.738, "c": 20.295}, "sites": [["Ti", "3a", 0, 0, 0], ["Ti", "3a", 0, 0, 0.2085], ["Ti", "3a", 0, 0, 0.5115], ["V", "3a", 0, 0, 0.3593], ["V", "3a", 0, 0, 0.8574], ["Sb", "3a", 0, 0, 0.7046], ["P", "9b", -0.0047, 0.3102, 0.6127], ["P", "9b", 0.006, 0.7035, 0.1061], ["O", "9b", -0.0052, 0.1628, 0.2759], ["O", "9b", 0.0175, 0.83, 0.7823], ["O", "9b", 0.0137, 0.818, 0.1648], ["O", "9b", 0.0852, 0.4104, 0.3487], ["O", "9b", 0.1596, 0.4738, 0.227], ["O", "9b", 0.1186, 0.6558, 0.7092], ["O", "9b", 0.1647, 0.484, 0.5967], ["O", "9b", 0.1684, 0.6762, 0.1076]], "relaxed_in": "r²SCAN+U (U = 1.4 eV on Ti and 1 eV on V)", "starting_structure": "a calculated one from the Materials Project"}, "ground_state": {"method": "r²SCAN+U", "program": "our DFT code", "energy_above_hull_meV_per_atom": 68, "magnetic_order": "ferrimagnetic", "kind_of_order_is_decided_in_this_method": false}, "notes_on_the_results": {"notes": ["The remaining notes are on the crystal's structure and ground state.", "The crystal's relaxation moved far from the starting structure.", "The magnetic order is undecided, since the lowest states are too close to rank with confidence."]}, "run_times": {"this_property": ["Our DFT code, r²SCAN+U single point with Bader charges (36 atoms, 98 k-points, spin-polarised): 81 s on 16 vCPUs (AMD EPYC)."]}}